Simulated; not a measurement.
{"formula": "C19H14O2S3", "space_group": "P-1", "property": "refractive index and optical absorption", "method": {"name": "r²SCAN+rVV10 by independent particles, moved to HSE06's gap, without excitons, local fields, phonons or spin–orbit coupling", "program": "dft", "known_error": "In our tests on three crystals of molecules or rare-gas atoms the refractive index was 6 to 9% too high, partly because their relaxed cells are denser than the measured ones."}, "notes": ["Local fields, which are strong in a molecule or a molecular ion, would lower the index most along its bonds, and can halve the birefringence, though they hardly changed a carbonate's.", "The onsets rest on HSE06's gap, which is too narrow in such crystals, and leave out excitons, which lower a real edge and so take back much of that error, or reverse it. In our two tests, that gap lay 0.3 and 0.4 eV above the measured edge of absorption.", "Coordinates of k are in the reciprocal axes of the conventional cell.", "The remaining notes are on the crystal's structure and ground state.", "In a crystal of molecules, the gap in r²SCAN+rVV10 was typically 35 to 45% narrower than by G₀W₀ in our tests."], "caution": "The crystal's structure or ground state is in some doubt; see the notes after the results.", "values": {"refractive_index_at_long_wavelengths": 2.01, "electronic_permittivity": 4.05, "refractive_index_at_589_nm": 2.21, "refractive_index_at_589_nm_by_polarisation": {"at 21° from a": 1.8, "at 8° from c": 2.1, "at 47° from b": 2.65}, "birefringence_at_long_wavelengths": 0.526, "birefringence_at_589_nm": 0.845, "abbe_number": null, "onset_of_direct_absorption_at_1_per_μm_eV": 2.7, "onset_above_band_gap_eV": 0.01, "onset_of_direct_absorption_at_10_per_μm_eV": 2.71, "direct_absorption_at_589_nm_per_μm": 0, "efficiency_of_an_ideal_solar_cell_0.5_μm_thick_by_direct_absorption_percent": 8.8}, "structure": {"cell": {"a": 7.458, "b": 11.786, "c": 11.241, "alpha": 60.11, "beta": 88.24, "gamma": 73.93}, "sites": [["C", "2i", -0.019, 0.2833, 0.2175], ["C", "2i", 0.0289, 0.761, 0.3192], ["C", "2i", 0.0054, 0.2892, 0.0916], ["C", "2i", 0.106, 0.1049, 0.7791], ["C", "2i", 0.0958, 0.3287, 0.2679], ["C", "2i", 0.1226, 0.6644, 0.2833], ["C", "2i", 0.158, 0.0693, 0.9146], ["C", "2i", 0.1443, 0.3404, 0.0155], ["C", "2i", 0.1887, 0.0122, 0.7352], ["C", "2i", 0.2316, 0.538, 0.391], ["C", "2i", 0.2328, 0.3826, 0.1905], ["C", "2i", 0.2568, 0.3884, 0.0638], ["C", "2i", 0.288, 0.9442, 1.0044], ["C", "2i", 0.3197, 0.8871, 0.8254], ["C", "2i", 0.3294, 0.4245, 0.3783], ["C", "2i", 0.3358, 0.96, 0.3422], ["C", "2i", 0.3434, 0.4432, 0.2361], ["C", "2i", 0.3691, 0.8523, 0.9605], ["C", "2i", 0.4189, 0.3024, 0.4965], ["H", "2i", 0.0864, 0.7455, 0.9473], ["H", "2i", 0.1277, 0.7557, 0.7237], ["H", "2i", 0.0967, 0.1391, 0.9511], ["H", "2i", 0.077, 0.324, 0.3661], ["H", "2i", 0.112, 0.6824, 0.1794], ["H", "2i", 0.1497, 0.0404, 0.6297], ["H", "2i", 0.1618, 0.3458, 0.9168], ["H", "2i", 0.2274, 0.9196, 0.3298], ["H", "2i", 0.2707, 0.0556, 0.341], ["H", "2i", 0.3256, 0.9173, 0.1094], ["H", "2i", 0.362, 0.4321, 0.0044], ["H", "2i", 0.3838, 0.8161, 0.7905], ["H", "2i", 0.4262, 0.9795, 0.2605], ["H", "2i", 0.468, 0.7535, 0.0316], ["O", "2i", 0.0603, 0.7289, 0.445], ["O", "2i", 0.4403, 0.512, 0.1615], ["S", "2i", 0.2434, 0.5168, 0.5556], ["S", "2i", 0.4144, 0.305, 0.6472], ["S", "2i", 0.4724, 0.8451, 0.5097]], "relaxed_in": "r²SCAN+rVV10", "starting_structure": "a measured one from the Crystallography Open Database"}, "ground_state": {"method": "r²SCAN+rVV10", "program": "dft", "energy_above_hull_meV_per_atom": 200, "magnetic_order": "none"}, "notes_on_the_results": {"notes": ["Every transition is moved up by 0.57 eV, which makes the least direct gap 2.70 eV, as in HSE06. That is also its band gap, to within 0.02 eV.", "The transition across r²SCAN+rVV10's least direct gap, at a point near k = (0.47, 0.09, −0.48), is allowed: its Kane energy 2|p|²/m is 1.01 eV, as a mean over polarisations.", "Some polarisation reaches 1 per μm at 2.70 eV, and each has done so by 2.95 eV. But they don't all reach it at once until 3.92 eV.", "Up to 10 eV, the mean ε₂, smoothed by 0.1 eV, has peaks of 3.8 at 2.9 eV, 3.2 at 4.8 eV, 4.9 at 5.5 eV and 1.6 at 7.4 eV.", "The mean index rises by 0.3584 from 656 to 486 nm, for an Abbe number of 3.4, which doesn't count, since the crystal absorbs at or near those wavelengths.", "Sunlight (AM1.5G) offers 4.1 mA/cm² above the band gap of 2.69 eV, of which a film 500 nm thick on a mirror, with no reflection at its front, absorbs 4.0. With only the radiative loss of a perfect absorber with that gap, a film's efficiency would be 8.8%.", "The remaining notes are on the crystal's structure and ground state.", "Its volume ends 6% smaller and its cell's a ends 7% shorter than in the measured structure from which it began. The calculation leaves out thermal and zero-point expansion."]}, "run_times": {"this_property": ["HSE06 single point with band energies (76 atoms, 12 k-points, bands at 7 k-points): 71 s on 32 vCPUs (Intel Xeon).", "r²SCAN+rVV10 single point with independent-particle optics (76 atoms, 36 k-points, 311 bands, k·p interpolation between the k-points): 2.7 min on 16 vCPUs (Intel Xeon).", "r²SCAN+rVV10 single point with independent-particle optics (76 atoms, 36 k-points, 1 k-point for the optics, 100 empty bands): 86 s on 16 vCPUs (Intel Xeon).", "Together these used 1.7 vCPU-hours."]}}